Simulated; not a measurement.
{"formula": "Rb2ZrF6", "space_group": "P-3m1", "property": "the optical frequencies, with the atoms that move in each", "method": {"name": "lattice dynamics at Γ, starting from the crystal as relaxed in revPBE+D3", "program": "our DFT code", "run_in": "revPBE+D3", "as_run": ["Our DFT code calculated the vibrations at Γ by perturbation theory in revPBE+D3, for the relaxed crystal."], "in_general": "The harmonic frequencies at the zone centre of the primitive cell are calculated in the ground state's own method and magnetic order, for a metal or an insulator. They leave out the longitudinal shift, anharmonicity and the rest of the zone, so they can't show that a crystal is stable. Against 15 or more crystals' measurements, r²SCAN's and HSE06's highest frequency was typically 2 or 3% off, more if soft. Our DFT code gives the force constants, or VASP the forces on displaced atoms, from which our own scripts take them. The scripts impose the crystal's symmetry and the acoustic sum rule, and find the modes."}, "notes": ["Our DFT code calculated the vibrations at Γ by perturbation theory in revPBE+D3, for the relaxed crystal."], "structure": {"cell": {"a": 6.271, "c": 4.936}, "sites": [["Rb", "2d", "1/3", "2/3", 0.3087], ["Zr", "1a", 0, 0, 0], ["F", "6i", 0.1564, 0.8436, 0.7738]], "relaxed_in": "revPBE+D3", "starting_structure": "a measured one from the Crystallography Open Database"}, "values": {"lowest_optical_vibration_at_Γ_in_cm⁻¹": 23, "highest_vibration_at_Γ_without_the_longitudinal_shift_in_cm⁻¹": 552}, "notes_on_the_results": {"notes": ["Optical vibrations at Γ in cm⁻¹, each with the element that has the largest share of its kinetic energy: 23 (100% F), 61 (100% Rb), 67 (×2, 95% F), 67 (54% Rb), 75 (×2, 54% Rb), 77 (×2, 94% Rb), 138 (×2, 100% F), 142 (100% F), 170 (65% F), 213 (×2, 67% F), 227 (×2, 100% F), 244 (100% F), 436 (×2, 100% F), 464 (76% F), 472 (×2, 70% F), 552 (100% F). In a polar crystal these are the transverse frequencies.", "Each element's frequency in cm⁻¹, if one of its atoms moved in every primitive cell, all in step, with the other atoms held, as a root mean square over sites and directions: Rb 65, Zr 276 and F 286. The root mean square of all the frequencies at Γ, with the three acoustic ones as zero, is 253 cm⁻¹."]}, "run_times": {"this_calculation": ["Our DFT code, revPBE+D3 DFPT Γ-point phonons with their ground state (9 atoms, 80 k-points): 35 s on 4 vCPUs (AMD EPYC)."]}}